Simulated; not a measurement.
{"material": "amorphous Ti₀.₆Y₀.₄O₁.₈ on SiGe", "family": "amorphous insulators on silicon, germanium and other cubic channels", "design": {"channel": "SiGe", "host": "Ti", "guest": "Y", "share": 0.4, "nitrogen": 0}, "what": "band alignment of amorphous Ti₀.₆Y₀.₄O₁.₈ and SiGe(001), as the mean of 10 stacks", "method": "A stack is periodic, with two abrupt interfaces on SiGe(001), and has no native oxide, interlayer, hydrogen or fixed charge. The insulator has just enough extra anions to take the electrons of the faces' cut bonds. The channel is an unstrained, ordered cell of eight atoms, and not a random alloy. The insulator was melted and quenched between the faces by the learned potential PET-MAD, with every mass set to 25 u, under restraints that keep the channel whole, its back bonds free of anions, the anions apart and the film unpolarised. Then r²SCAN relaxed it for up to about eight steps at one k-point, with the channel's inner planes held, and lined up the two sides by the potentials at their atoms. The insulator's edges are medians over 6 cells of the glass alone, which PET-MAD quenched and r²SCAN relaxed. They are from PBE0 with 1/ε∞ of exact exchange, in one snapshot of PET-MAD's zero-point and 300 K vibrations. The channel's edges are HSE06's at r²SCAN's lattice, with the valence edge raised as spin–orbit coupling raises r²SCAN's. The code is our DFT code, but for the channel's lattice and spin–orbit shift and the glass's ε∞, which are VASP's. The optical permittivity is from r²SCAN in VASP.", "check_against_measurements": {"summary": "This method failed its check, against internal photoemission from one group on 12 channels and photoemission from seven groups on silicon. Between channels, a change in the insulator's conduction edge over the channel's valence edge was 0.68 eV off (root mean square), where 0.5 was allowed and predicting no change gives 0.70. A change of insulator was 0.69 eV off for electrons, against 0.64, and 0.87 for holes, against 0.92. Without silica, both were about twice as far off as predicting no change. Against internal photoemission, the conduction edges of insulators other than silica lay 0.5 eV too low on silicon, on average, and 0.5 eV too high on germanium. Barriers for holes were 0.7 eV too high on average, and Al₂O₃'s and HfO₂'s on silicon 0.9 to 2.3 eV too high. Nine of the alloy channels weren't compared, SiGe among them. The channel's gap, which the barrier for electrons subtracts, is unchecked, as are the density, the permittivity and the bonds.", "properties": {}}, "caveats": ["The potential feels no long-range field, and it sets where the ions near the interface end up, and so the interface's dipole. Melting eight pairs again in r²SCAN moved their mean barriers by up to 0.7 eV, and the standard errors leave that out.", "A stack has a gap if r²SCAN gives it over 0.3 eV at its one k-point. The others are averaged in, and the mean is unsound if they are the majority.", "By our own rule, a cell is partly crystallised if its cations' strongest Bragg peak is over half a perfect crystal's. Glassy ones have 0.15 to 0.4 of it, and some lie between.", "The hybrid's gaps of these glasses can miss those of real films by about 2 eV either way. Silica's is 9.9 eV against a measured 8.9 (Afanas'ev and Stesmans, 2000)."], "percent_of_stacks_with_a_gap": 80.0, "channel_gap_ev": 0.881, "values": {"electron_barrier_ev": 1.137, "hole_barrier_ev": 3.067, "insulator_gap_ev": 5.085, "density_g_cm3": 4.267, "optical_permittivity": 4.415}, "standard_errors_of_sampling": {"electron_barrier_ev": 0.154, "hole_barrier_ev": 0.133, "insulator_gap_ev": 0.092, "density_g_cm3": 0.031, "optical_permittivity": 0.033}, "standard_deviation_between_stacks_ev": 0.413, "with_the_glass_edges_from": {"r2scan": {"electron_barrier_ev": 0.381, "hole_barrier_ev": 2.269}, "hse06": {"electron_barrier_ev": 0.901, "hole_barrier_ev": 2.95}, "dielectric_dependent_pbe0_at_rest": {"electron_barrier_ev": 1.181, "hole_barrier_ev": 3.213}}, "partly_crystallised_but_counted_with_the_rest": {"stacks": "0 of 10", "cells_of_the_glass": "0 of 6"}, "definitions": "The barrier for holes is the channel's valence edge less the insulator's, and that for electrons is the insulator's conduction edge less the channel's. By our own rule, the glass's valence edge passes over one filled level for every 20 anions, which in oxides usually puts it 0.2 to 0.7 eV under the highest, and with nitrogen can put it further. Its conduction edge passes over up to as many empty levels that are spread over fewer than ten atoms.", "run_times": ["r²SCAN and HSE06 on the channel's crystal in our DFT code (8 atoms): 40 s on 16 vCPUs (AMD EPYC).", "melt, quench and vibrations of the glass with PET-MAD, 6 runs (98 atoms): 1,936 to 2,183 s each on 4 vCPUs (AMD EPYC).", "r²SCAN relaxation of the glass in our DFT code, 6 runs (98 atoms): 217 to 572 s each on 16 vCPUs (AMD EPYC, Intel Xeon).", "levels of the glass in our DFT code, once with HSE06 and twice with dielectric-dependent PBE0, 6 runs (98 atoms): 278 to 451 s each on 16 vCPUs (AMD EPYC).", "melt and quench of the insulator on the channel with PET-MAD, 10 runs (216 atoms): 794 to 1,405 s each on 16 vCPUs (AMD EPYC).", "r²SCAN relaxation of the stack in our DFT code, 10 runs (216 atoms): 167 to 406 s each on 16 vCPUs (AMD EPYC, Intel Xeon)."]}